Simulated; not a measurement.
{"formula": "BiMoO4", "space_group": "Cmcm", "property": "relaxed structure and formation energy", "method": {"name": "r²SCAN+U (U = 2.7 eV on Mo)", "program": "dft", "known_error": "On oxides and halides with a U in our tests, it missed measured formation enthalpies by 0.03 eV per atom and volumes by 1% on average. Its competing phases and elements may have used any of our builds. Put on one zero, their energies agreed within 0.13 meV per atom in nine of ten, but about one magnetic run in fifty ended in another state."}, "notes": ["A learned potential took the relaxation's first steps, and DFT finished it. No distortion of lower symmetry was looked for, except any that an order of spins or orbitals brings, so the crystal may be unstable against one.", "The values with spin–orbit coupling rest on a further run, with no atom moved and the spins started along c. All the others leave it out. In our tests on four compounds of Pb, formation energies lay 0.12 eV per atom below measured enthalpies on average without the coupling, and 0.03 below with it.", "The hull is built from a list of measured and predicted phases of these elements, in the same method. Most of those were relaxed by a learned potential and then loosely by DFT, which in a few left the potential's cell as it was.", "The energies of the metals with a U, and of O₂, F₂ and Cl₂, each have a shift that is fitted to measured formation enthalpies.", "The states at the Fermi level are averaged over about 0.1 eV.", "A label such as O1 counts that element's sites, in the structure's order.", "The formation energy is relative to rhombohedral Bi, Mo's fitted energy and O₂'s fitted energy.", "Our list of phases has no other structure of this formula, so none was compared.", "r²SCAN+U can choose the wrong magnetic order, or give one to a crystal that really has none.", "A U can give moments to a compound with one d electron that really has none, as it does the metal SrVO₃, and VO₂, whose ions really pair."], "caution": "Some of these results are doubtful; see the notes after them.", "values": {"formation_energy_eV_per_atom": -1.759, "energy_above_hull_meV_per_atom": 42, "band_gap_eV": 0.0, "states_at_fermi_level_per_eV_per_atom": 0.09, "unenhanced_sommerfeld_coefficient_mJ_per_K2_per_mol_of_atoms": 0.21, "density_g_per_cm3": 7.47, "volume_Å3_per_atom": 13.66, "magnetic_order": "ferromagnetic", "kind_of_order_is_decided_in_this_method": false, "net_moment_μB_per_formula_unit": 1.0, "formation_energy_with_spin_orbit_eV_per_atom": -1.68, "band_gap_with_spin_orbit_eV": 0.0, "states_at_fermi_level_with_spin_orbit_per_eV_per_atom": 0.09, "dimensions_of_bonding": 3, "is_polar": false, "nearest_neighbours_Å": {"Mo–O": 1.88, "Bi–O": 2.24}, "neighbours": {"Bi": "6 O (2 at 2.24 and 4 at 2.44 Å)", "Mo": "6 O (2 at 1.88, 2 at 1.94 and 2 at 2.05 Å) [MoO₆ octahedron, angles 80 to 96°]", "O1": "2 Mo at 1.88 Å (180° apart)", "O2": "2 Mo at 1.94 Å (173° apart)", "O3": "1 Mo at 2.05 Å and 3 Bi (1 at 2.24 and 2 at 2.44 Å)"}, "shortest_distances_of_other_pairs_Å": {"Bi–Mo": 3.39, "Mo–Mo": 3.77, "Bi–Bi": 3.82}, "lowest_mixture_of_other_formulas": [{"formula": "Bi2MoO6", "space_group": "Pca2_1", "share_of_atoms": 0.75, "formation_energy_eV_per_atom": -1.717, "structure_is_from": "the Materials Project"}, {"formula": "MoO2", "space_group": "P4_2/mnm", "share_of_atoms": 0.25, "formation_energy_eV_per_atom": -2.052, "structure_is_from": "the Materials Project"}], "energy_above_that_mixture_meV_per_atom": 42}, "structure": {"cell": {"a": 3.87, "b": 15.139, "c": 5.595}, "sites": [["Bi", "4c", 0, 0.3076, 0.25], ["Mo", "4c", 0, 0.0834, 0.25], ["O", "4a", 0, 0, 0], ["O", "4c", 0, 0.5907, 0.25], ["O", "8f", 0, 0.1877, 0.0149]], "relaxed_in": "r²SCAN+U (U = 2.7 eV on Mo)", "before_relaxation": {"source": "a calculated one from the Alexandria database", "space_group": "Cmcm", "cell": {"a": 3.912, "b": 15.546, "c": 5.666}, "sites": [["Bi", "4c", 0, 0.3049, 0.25], ["Mo", "4c", 0, 0.0833, 0.25], ["O", "4a", 0, 0, 0], ["O", "4c", 0, 0.5906, 0.25], ["O", "8f", 0, 0.1868, 0.0135]]}}, "notes_on_the_results": {"notes": ["Through its 6 O, Bi shares edges with 6 Bi and 1 Mo, and corners with 4 Mo. Through its 6 O, Mo shares an edge with 1 Bi, and corners with 4 Bi and 4 Mo (Mo–O–Mo 173 to 180°).", "The magnetic order is undecided, since the lowest states are too close to rank with confidence.", "Occupations of the d shells' natural orbitals, out of 1 for each spin, with U = 2.7 eV on Mo: Mo, majority 0.70, 0.59, 0.56, 0.38, 0.37 and minority 0.36, 0.35, 0.24 × 2, 0.21.", "The electrons with a U may settle in several states, and this is the lowest that a search found in this cell.", "The crystal comes out as a metal with its U, which suits insulators: a U favours moments, and an order of charges or orbitals that would open a gap can be missed."]}, "run_times": {"relaxation_and_ground_state": ["The learned potential PET-MAD, first guess at the structure, which DFT may not use (12 atoms): 12 s on 4 vCPUs (AMD EPYC).", "r²SCAN+U single point, 13 runs (12 atoms): from 4 s (36 k-points, spin-polarised, light settings) to 29 s (162 k-points, spin-polarised, light settings) on 4 vCPUs (AMD EPYC), summing to 2.6 min.", "r²SCAN+U single point, 10 runs (spin-polarised): from 7 s (24 atoms, 96 k-points, light settings) to 25 s (24 atoms, 324 k-points) on 16 vCPUs (AMD EPYC), summing to 2.2 min.", "r²SCAN+U search for the lowest filling of the orbitals, 2 runs (12 atoms, 36 k-points, spin-polarised, light settings): 8 to 49 s each on 4 vCPUs (AMD EPYC).", "r²SCAN+U relaxation, 4 runs (spin-polarised): from 14 s (12 atoms, 560 k-points, 4 steps) to 27 s (24 atoms, 144 k-points, 6 steps) on 16 vCPUs (AMD EPYC), summing to 76 s.", "r²SCAN+U single point with band energies, 2 runs (12 atoms, 648 k-points, spin-polarised): 18 s (bands at 42 k-points) and 25 s (bands at 235 k-points) on 16 vCPUs (AMD EPYC).", "r²SCAN+U single point with density of states (12 atoms, 144 k-points, 1,152-point k-mesh for the density of states, spin-polarised): 14 s on 16 vCPUs (Intel Xeon).", "r²SCAN+U+SOC single point with density of states (12 atoms, 144 k-points, 1,152-point k-mesh for the density of states): 77 s on 16 vCPUs (AMD EPYC).", "Together these used 1.8 vCPU-hours."]}}